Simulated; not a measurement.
{"formula": "PrCu3Mn4O12", "space_group": "Im-3", "property": "optical response and colour of a metal", "method": {"name": "r²SCAN+U (U = 3 eV on Cu and 1.7 eV on Mn)", "program": "our DFT code", "known_error": "In our tests on 21 metals, its reflectance near 633 nm missed the measured one by 4 percentage points in the median, but by 19 to 28 in copper, TiN and AuAl₂, and in an earlier test by 38 in VN."}, "notes": ["The spectrum is that of independent particles, without local fields or spin–orbit coupling. The free electrons' damping isn't calculated, but taken as 0.1 eV. The transitions between bands are smeared by 0.1 eV, and their lifetimes, which would smooth peaks and dips, are left out.", "A reflectance is a flat surface's at normal incidence, and the colour is that of its mirror reflection in daylight. They and ε are means over polarisations. The film is free-standing and has that mean ε, and the sunlight is AM1.5G. The sphere is far smaller than the wavelength, and a value for a range is a mean over photon energy. The dip is the lowest clear local minimum from 390 to 750 nm, and its place is only rough.", "These are the figures of the magnetic order that is given, and can change much with that order. The plasma energy and colour can be far off if the moments are false. The 4f electrons of Pr are held in the core, so every transition from or to them is missing.", "The lowest plasmon is taken as the first energy at which ε₁ rises through zero with an ε₂ under 2, or under 5 if that zero is sharp.", "The remaining notes are on the crystal's structure and ground state.", "Pr is calculated as trivalent, with its 4f electrons held in the core, so their moment and levels are left out. Its PAW file is pslibrary's, regenerated with an added f projector that was set by agreement with VASP.", "r²SCAN+U can choose the wrong magnetic order, or give one to a crystal that really has none."], "caution": "The crystal's structure or ground state is in some doubt; see the notes after the results.", "values": {"unscreened_plasma_energy_of_free_electrons_eV": 2.05, "lowest_plasmon_eV": null, "interband_onset_eV": null, "reflectance_percent": {"450 nm": 29, "550 nm": 22, "633 nm": 21, "650 nm": 22}, "permittivity_at_633_nm": {"ε1": 5.7, "ε2": 3.3}, "dip_in_reflectance": {"wavelength_nm": 610, "reflectance_percent": 21}, "interband_ε2": {"0.5 eV": 4.7, "0.75 eV": 2.0, "1 eV": 1.5, "1.25 eV": 1.4, "1.5 eV": 3.5, "2 eV": 3.1, "3 eV": 6.1, "5 eV": 6.0}, "colour_CIELAB": {"L*": 54, "a*": 1, "b*": -9, "C*": 10}, "sunlight_absorbed_by_an_opaque_piece_percent": 75, "daylight_through_a_10_nm_film_percent": 69, "absorption_of_a_small_sphere_in_water_um2_per_um3": {"400 to 700 nm": 7.7, "700 to 1350 nm": 4.2}, "mean_interband_ε2_from_800_to_2500_nm": 2.2}, "structure": {"cell": {"a": 7.309}, "sites": [["Pr", "2a", 0, 0, 0], ["Cu", "6b", 0, 0.5, 0.5], ["Mn", "8c", 0.25, 0.25, 0.25], ["O", "24g", 0, 0.1812, 0.301]], "relaxed_in": "r²SCAN+U (U = 3 eV on Cu and 1.7 eV on Mn)", "starting_structure": "a calculated one from the Materials Project"}, "ground_state": {"method": "r²SCAN+U", "program": "our DFT code", "energy_above_hull_meV_per_atom": 0, "magnetic_order_without_4f_moments": "ferrimagnetic"}, "notes_on_the_results": {"notes": ["The mean ε₁ first rises through zero at 0.81 eV, but with an ε₂ of 2.6 that is too damped to count as a plasmon. With such a loss a zero counts only if its width is under a fifth of its energy, and this one's width is 0.23 eV, which depends on the assumed damping. The mean ε has no plasmon up to 24 eV.", "Up to 8 eV, the mean ε₂ of the transitions between bands has local peaks of 4.6 at 1.7 eV and 7.8 at 4.3 eV. It is already over 1 at 0.3 eV, the lowest energy that is looked at, so no onset is given.", "Between 0.5 and 5 eV, a small sphere of it in water absorbs with its most prominent peak at 0.71 eV, where its cross-section for each volume is 21 μm² per μm³ and ε is −2.7 + 3.5i. By 5 eV that cross-section has risen further, to 60. The sphere's plasmon needs ε₁ near −3.5 and a small ε₂.", "The remaining notes are on the crystal's structure and ground state.", "The crystal comes out as a metal with its U, which suits insulators: a U favours moments, and an order of charges or orbitals that would open a gap can be missed."]}, "run_times": {"this_property": ["Our DFT code, r²SCAN+U single point with independent-particle optics (20 atoms, 8×8×8 k-mesh, 92 empty bands, spin-polarised): 19 min on 16 vCPUs (AMD EPYC)."]}}